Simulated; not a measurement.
{"formula": "C8H20N4P2S2", "space_group": "P2_1/c", "property": "refractive index and optical absorption", "method": {"name": "r²SCAN+rVV10 by independent particles, moved to HSE06's gap, without excitons, local fields, phonons or spin–orbit coupling", "program": "dft", "known_error": "In our tests on three crystals of molecules or rare-gas atoms the refractive index was 6 to 9% too high, partly because their relaxed cells are denser than the measured ones."}, "notes": ["Local fields, which are strong in a molecule or a molecular ion, would lower the index most along its bonds, and can halve the birefringence.", "The onsets rest on HSE06's gap, which is too narrow in such crystals, and leave out excitons, which lower a real edge and so take back much of that error, or reverse it. In our two tests, that gap lay 0.3 and 0.4 eV above the measured edge of absorption.", "Coordinates of k are in the reciprocal axes of the conventional cell.", "The remaining notes are on the crystal's structure and ground state.", "In a crystal of molecules, the gap in r²SCAN+rVV10 was typically 35 to 45% narrower than by G₀W₀ in our tests."], "values": {"refractive_index_at_long_wavelengths": 1.77, "electronic_permittivity": 3.14, "refractive_index_at_589_nm": 1.83, "refractive_index_at_589_nm_by_polarisation": {"along a": 1.71, "along b": 1.73, "perpendicular to the ab plane": 2.03}, "birefringence_at_long_wavelengths": 0.25, "birefringence_at_589_nm": 0.322, "abbe_number": 16, "onset_of_direct_absorption_at_1_per_μm_eV": 3.89, "onset_above_band_gap_eV": 0.05, "onset_of_direct_absorption_at_10_per_μm_eV": 3.9, "direct_absorption_at_589_nm_per_μm": 0, "efficiency_of_an_ideal_solar_cell_0.5_μm_thick_by_direct_absorption_percent": 0.1}, "structure": {"cell": {"a": 6.33, "b": 11.765, "c": 10.788, "beta": 115.67}, "sites": [["C", "4e", 0.0953, 0.0103, 0.0678], ["C", "4e", 0.0838, 0.6677, 0.1134], ["C", "4e", 0.1252, 0.1787, 0.7662], ["C", "4e", 0.3313, 0.5415, 0.6084], ["H", "4e", 0.0507, 0.6848, 0.818], ["H", "4e", 0.0645, 0.59, 0.0544], ["H", "4e", 0.138, 0.1027, 0.8267], ["H", "4e", 0.1236, 0.7379, 0.0609], ["H", "4e", 0.2258, 0.6582, 0.2167], ["H", "4e", 0.2529, 0.1748, 0.7234], ["H", "4e", 0.336, 0.5944, 0.527], ["H", "4e", 0.3776, 0.0546, 0.3107], ["H", "4e", 0.3818, 0.5937, 0.7009], ["H", "4e", 0.4633, 0.4743, 0.6323], ["P", "4e", 0.1842, 0.1972, 0.3731], ["N", "4e", 0.0466, 0.0746, 0.1496], ["N", "4e", 0.2156, 0.0895, 0.2794], ["S", "4e", 0.4662, 0.204, 0.5473]], "relaxed_in": "r²SCAN+rVV10", "starting_structure": "a measured one from the Crystallography Open Database"}, "ground_state": {"method": "r²SCAN+rVV10", "program": "dft", "energy_above_hull_meV_per_atom": 147, "magnetic_order": "none"}, "notes_on_the_results": {"notes": ["Every transition is moved up by 0.85 eV, which makes the least direct gap 3.89 eV, as in HSE06. The band gap in HSE06 is 3.84 eV, and without phonons nothing is absorbed between the two.", "The transition across r²SCAN+rVV10's least direct gap, at the zone-boundary point k = (0.5, 0, 0), is allowed: its Kane energy 2|p|²/m is 1.52 eV, as a mean over polarisations.", "Some polarisation reaches 1 per μm at 3.89 eV, and at 4.60 eV all of them do, a spread of 0.72 eV. The first polarisation lies at 12° from c and the last along b, 90° apart. In between, the strongest absorption falls back to 0.00 per μm, at 4.46 eV.", "Up to 11 eV, the mean ε₂, smoothed by 0.1 eV, has peaks of 7.5 at 4.0 eV, 0.28 at 4.7 eV and 2.6 at 7.7 eV."]}, "run_times": {"this_property": ["HSE06 single point with band energies (72 atoms, 12 k-points, bands at 6 k-points): 49 s on 32 vCPUs (Intel Xeon).", "r²SCAN+rVV10 single point with independent-particle optics (72 atoms, 24 k-points, 269 bands, k·p interpolation between the k-points): 45 s on 16 vCPUs (AMD EPYC).", "r²SCAN+rVV10 single point with independent-particle optics (72 atoms, 24 k-points, 1 k-point for the optics, 101 empty bands): 19 s on 16 vCPUs (AMD EPYC).", "Together these used 43 vCPU-minutes."]}}